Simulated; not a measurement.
{"formula": "NaBeSb", "space_group": "P6_3/mmc", "property": "Seebeck coefficient against doping and temperature", "of": {"carriers": "holes"}, "method": {"name": "Boltzmann equation at a constant relaxation time, on HSE06's bands with spin–orbit coupling, as our own script fitted them to its levels and r²SCAN's", "program": "Our DFT code and BoltzTraP2 26.3.1", "known_error": "In our only tests with gaps over 1 eV in r²SCAN, on three oxides and TiCoSb, whose gaps reach 2.2 eV, it fell short of all 14 measured coefficients, typically by a third. Our checks add no k-points between the lines that a note describes, so a value can occasionally be off by several times what they show, above all where many bands cross near an edge, as in a supercell."}, "notes": ["Each mass is that of one parabolic band with as many holes and the same conductivity or Seebeck coefficient.", "While one sign of carrier conducts, the coefficient depends on how the relaxation time changes with energy, and not on its length. The second set of values has scattering in proportion to the density of states, which in doped crystals missed measurements by more, nearly always falling short, and sometimes had the wrong sign.", "Doping only moves the Fermi level in the static crystal's bands, which is crude at 10²¹ per cm³. Phonon drag and polarons are left out, and whether the crystal can be so doped or so heated isn't calculated.", "The remaining notes are on the crystal's structure and ground state.", "The gap in r²SCAN is typically 20 to 30% too narrow, by our tests.", "With spin–orbit coupling a gap in r²SCAN is usually too narrow, so it needn't be nearer the real one than the gap without."], "caution": "Some of these results are doubtful; see the notes after them.", "structure": {"cell": {"a": 4.153, "c": 9.283}, "sites": [["Na", "2a", 0, 0, 0], ["Be", "2c", "1/3", "2/3", 0.25], ["Sb", "2d", "1/3", "2/3", 0.75]], "relaxed_in": "r²SCAN", "starting_structure": "a measured one from the Crystallography Open Database"}, "values": {"net_doping_per_cm3": [1e+18, 1e+19, 1e+20, 1e+21], "seebeck_coefficient_microvolt_per_K": {"300 K": [412, 222, 82, 26], "600 K": [514, 319, 147, 61], "900 K": [577, 383, 200, 99]}, "seebeck_coefficient_with_scattering_by_density_of_states_microvolt_per_K": {"300 K": [358, 170, 35, 3], "600 K": [448, 253, 87, 2], "900 K": [505, 309, 130, 11]}, "seebeck_coefficient_by_axis_microvolt_per_K": {"a": {"300 K": [412, 222, 82, 26], "600 K": [515, 320, 148, 58], "900 K": [577, 382, 199, 91]}, "c": {"300 K": [412, 222, null, null], "600 K": [null, null, null, null], "900 K": [null, null, null, null]}}, "conductivity_over_relaxation_time_1e18_per_ohm_m_s": {"300 K": [0.092, 0.91, 7.8, 49], "600 K": [0.081, 0.8, 7.2, 49], "900 K": [0.072, 0.71, 6.6, 48]}, "conductivity_over_relaxation_time_by_axis_1e18_per_ohm_m_s": {"a": {"300 K": [0.14, 1.3, 11, 72], "600 K": [0.12, 1.2, 11, 71], "900 K": [0.11, 1.0, 9.7, 69]}, "c": {"300 K": [0.0069, 0.068, null, null], "600 K": [null, null, null, null], "900 K": [null, null, null, null]}}, "undoped_seebeck_coefficient_microvolt_per_K": {"600 K": null, "900 K": null}, "undoped_seebeck_coefficient_with_scattering_by_density_of_states_microvolt_per_K": {"600 K": 888, "900 K": 584}, "undoped_seebeck_coefficient_by_axis_microvolt_per_K": {"a": {"600 K": 427, "900 K": 258}, "c": {"600 K": null, "900 K": -860}}, "undoped_conductivity_over_relaxation_time_1e18_per_ohm_m_s": {"600 K": 4.8e-05, "900 K": 0.0054}, "undoped_conductivity_over_relaxation_time_by_axis_1e18_per_ohm_m_s": {"a": {"600 K": 6e-05, "900 K": 0.0067}, "c": {"600 K": null, "900 K": 0.0029}}, "undoped_carriers_of_each_sign_per_cm3": {"600 K": 350000000000000.0, "900 K": 4.3e+16}, "fermi_level_below_the_valence_band_top_eV": {"300 K": [-0.06, 0.01, 0.13, 0.46], "600 K": [-0.18, -0.05, 0.1, 0.44], "900 K": [-0.32, -0.14, 0.06, 0.41]}, "conductivity_mass_in_electron_masses": {"300 K": [0.3, 0.31, 0.36, 0.58], "600 K": [0.35, 0.35, 0.39, 0.58], "900 K": [0.39, 0.4, 0.43, 0.59]}, "seebeck_mass_in_electron_masses": {"300 K": [0.53, 0.54, 0.61, 0.88], "600 K": [0.59, 0.59, 0.64, 1.0], "900 K": [0.65, 0.65, 0.69, 1.2]}, "highest_power_factor_over_relaxation_time_1e10_W_per_m_K2_s": {"300 K": 5.4, "600 K": 18, "900 K": 47}, "doping_at_that_power_factor_per_cm3": {"300 K": 4e+19, "600 K": 1e+21, "900 K": 1e+21}, "seebeck_coefficient_at_that_power_factor_microvolt_per_K": {"300 K": 126, "600 K": 61, "900 K": 99}, "with_a_coefficient_of_at_least_100_microvolt_per_K": {"highest_power_factor_over_relaxation_time_1e10_W_per_m_K2_s": {"600 K": 16, "900 K": 41}, "doping_at_that_power_factor_per_cm3": {"600 K": 1e+20, "900 K": 8e+20}, "seebeck_coefficient_at_that_power_factor_microvolt_per_K": {"600 K": 131, "900 K": 100}}, "gap_of_these_bands_eV": 1.27}, "ground_state": {"method": "r²SCAN", "program": "our DFT code", "energy_above_hull_meV_per_atom": 3, "magnetic_order": "none"}, "notes_on_the_results": {"notes": ["The bands are r²SCAN's, corrected by a fit to HSE06's own levels at 44 k-points. Near the edges the fit misses a point that is left out of it by about 1 meV, on average.", "The bands have a gap of 1.27 eV, against a gap of 1.03 eV in r²SCAN with spin–orbit coupling.", "Within 0.3 eV of their top, the valence bands have maxima at Γ (one valley).", "The sums count the calculated bands' states within 1.2 eV of the band edges, with BoltzTraP2's limit on the Fermi function's argument (fd._FD_XMAX) set to 60. For the second set, our script finds the mean squared velocity at each energy in bins of 0.005 meV, on up to eight randomly shifted k-meshes.", "BoltzTraP2 interpolated the bands from 907 k-points that symmetry leaves distinct, and misses further points near the edges by about 1 meV. The crystal's lattice planes lie up to 9.3 Å apart, so each k-point near a band edge was put on a line of 16 across the zone, at right angles to those planes. As a check, the sums were repeated with lines of half as many, and with a Fourier series that is smoother from one line to the next, each time with other random shifts. That changes the given tables of Seebeck coefficients and conductivities by 5% or less, with a coefficient's size taken as at least 86 μV/K and at most 500. Any that it changes by over 5%, or doesn't give, is null, as is an axis's coefficient wherever its conductivity is. So is any mass or power factor that rests on one, or itself changes by over 10%, or whose best doping isn't settled.", "The undoped values hang on the gap, and the coefficient above all on the assumption that electrons and holes have the same relaxation time. At 600 and 900 K they hold only for a perfect crystal, since a real one's defects can outnumber so few carriers. At 300 K so few carriers cross the gap that they aren't given.", "The values without an axis are for grains of all orientations side by side. It can conduct under 5% as well along c as it does at best, so the coefficient there is of little use, and a few carriers of the other sign can set it.", "The highest power factor is sought among the dopings of 10¹⁷ to 10²¹ per cm³ that give the coefficient the carriers' own sign, and leave the Fermi level within 0.5 eV of the gap. At 600 and 900 K it is still rising at one of those limits. At 600 and 900 K its coefficient is under 100 μV/K in size, so the carriers' own conduction of heat would leave a poor thermoelectric.", "The remaining notes are on the crystal's structure and ground state.", "Only estimates put some other structures of this formula higher, so one may still be lower. They rest partly on a stored DFT result in VASP's r²SCAN+D3, shifted by a fit to the scale of our DFT code's r²SCAN, and partly on a structure that a learned potential relaxed, and DFT didn't."]}, "run_times": {"this_property": ["Our DFT code, r²SCAN+SOC single point with band energies, 4 runs (6 atoms, 108 k-points): from 5 s (bands at 36 k-points) to 13 s (bands at 123 k-points) on 16 vCPUs (AMD EPYC), summing to 33 s.", "Our DFT code, r²SCAN+SOC single point with band energies, 2 runs (6 atoms, 108 k-points): 7 s (bands at 10 k-points) and 8 s (bands at 7 k-points) on 4 vCPUs (AMD EPYC).", "Gaussian-process model of a hybrid's correction to the bands, 3 runs: 1 to 2 s each on 4 vCPUs (AMD EPYC), summing to 4 s.", "Our DFT code, HSE06+SOC single point with band energies, 2 runs (6 atoms, 75 k-points, light settings): 54 s (bands at 15 k-points) and 61 s (bands at 19 k-points) on 16 vCPUs (AMD EPYC).", "Our DFT code, r²SCAN+SOC single point with band energies, 3 runs (6 atoms, 108 k-points): from 30 s (bands at 196 k-points) to 32 s (bands at 195 k-points) on 16 vCPUs (Intel Xeon), summing to 92 s.", "BoltzTraP2, band interpolation and Boltzmann transport, 3 runs (6 atoms, 6 bands): from 31 s to 47 s (both of those: 907 irreducible k-points) on 4 vCPUs (AMD EPYC), summing to 2.0 min.", "BoltzTraP2, band interpolation and search for valleys (6 atoms, 6 bands, 327 irreducible k-points): 16 s on 4 vCPUs (AMD EPYC).", "Together these used 74 vCPU-minutes."]}}